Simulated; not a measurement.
{"formula": "TaMn3Rh4", "space_group": "P4/mmm", "property": "relaxed structure and formation energy", "method": {"name": "r²SCAN", "program": "dft", "known_error": "On magnetic metals in our tests, it missed measured formation enthalpies by 0.08 eV per atom and volumes by 2% on average. Its competing phases and elements may have used any of our builds. Put on one zero, their energies agreed within 0.13 meV per atom in nine of ten, but about one magnetic run in fifty ended in another state."}, "notes": ["A learned potential took the relaxation's first steps, and DFT finished it. No distortion of lower symmetry was looked for, except any that an order of spins or orbitals brings, so the crystal may be unstable against one.", "The values with spin–orbit coupling rest on a further run, with no atom moved and the spins started along c. All the others leave it out.", "The hull is built from a list of measured and predicted phases of these elements, in the same method. Most of those were relaxed by a learned potential and then loosely by DFT, which in a few left the potential's cell as it was.", "In our tests the cohesive energies of 22 transition metals missed by 0.4 eV per atom on average, and a compound carries its elements' errors in proportion.", "The states at the Fermi level are averaged over about 0.1 eV.", "A label such as Mn1 counts that element's sites, in the structure's order.", "The formation energy is relative to bcc Ta, antiferromagnetic δ-Mn (lower in r²SCAN than its usual form) and fcc Rh.", "Our list of phases has no other structure of this formula, so none was compared.", "r²SCAN can give a metal moments that are too large, or that the real one lacks, and can choose the wrong order.", "r²SCAN's large moments on Mn made several metals' volumes over 5% too large in our tests."], "values": {"formation_energy_eV_per_atom": -0.575, "energy_above_hull_meV_per_atom": 0, "cohesive_energy_eV_per_atom": 5.5, "band_gap_eV": 0.0, "states_at_fermi_level_per_eV_per_atom": 0.21, "unenhanced_sommerfeld_coefficient_mJ_per_K2_per_mol_of_atoms": 0.48, "density_g_per_cm3": 10.79, "volume_Å3_per_atom": 14.57, "magnetic_order": "ferromagnetic", "kind_of_order_is_decided_in_this_method": true, "net_moment_μB_per_formula_unit": 14.15, "formation_energy_with_spin_orbit_eV_per_atom": -0.575, "band_gap_with_spin_orbit_eV": 0.0, "states_at_fermi_level_with_spin_orbit_per_eV_per_atom": 0.21, "dimensions_of_bonding": 3, "is_polar": false, "nearest_neighbours_Å": {"Mn–Rh": 2.66, "Ta–Rh": 2.66}, "neighbours": {"Ta": "8 Rh at 2.66 Å and 6 Mn at 3.08 Å", "Mn1": "8 Rh at 2.67 Å, 4 Mn at 3.08 Å and 2 Ta at 3.08 Å", "Mn2": "8 Rh at 2.66 Å, 4 Ta at 3.08 Å and 2 Mn at 3.08 Å", "Mn3": "8 Rh at 2.67 Å and 6 Mn at 3.08 Å", "Rh": "2 Ta at 2.66 Å, 6 Mn (2 at 2.66 and 4 at 2.67 Å) and 6 Rh (1 at 3.06, 4 at 3.08 and 1 at 3.10 Å)"}, "lowest_mixture_of_other_formulas": [{"formula": "Mn2Rh", "space_group": "Cmcm", "share_of_atoms": 0.562, "formation_energy_eV_per_atom": -0.39, "structure_is_from": "Alexandria"}, {"formula": "TaRh3", "space_group": "Pm-3m", "share_of_atoms": 0.25, "formation_energy_eV_per_atom": -0.649, "structure_is_from": "the Materials Project"}, {"formula": "TaRh2", "space_group": "I4_1/amd", "share_of_atoms": 0.188, "formation_energy_eV_per_atom": -0.633, "structure_is_from": "our own calculations"}], "energy_above_that_mixture_meV_per_atom": -75}, "structure": {"cell": {"a": 4.35, "c": 6.162}, "sites": [["Ta", "1a", 0, 0, 0], ["Mn", "1b", 0, 0, 0.5], ["Mn", "1c", 0.5, 0.5, 0], ["Mn", "1d", 0.5, 0.5, 0.5], ["Rh", "4i", 0, 0.5, 0.2482]], "relaxed_in": "r²SCAN", "before_relaxation": {"source": "a calculated one from the Alexandria database", "space_group": "P4/mmm", "cell": {"a": 4.38, "c": 6.164}, "sites": [["Ta", "1a", 0, 0, 0], ["Mn", "1b", 0, 0, 0.5], ["Mn", "1c", 0.5, 0.5, 0], ["Mn", "1d", 0.5, 0.5, 0.5], ["Rh", "4i", 0, 0.5, 0.2498]]}}, "notes_on_the_results": {"notes": ["Its electrons could fill whole bands, but these overlap the next by at least 1.05 eV."]}, "run_times": {"relaxation_and_ground_state": ["The learned potential PET-OMat, first guess at the structure, which DFT may not use (8 atoms): 8 s on 4 vCPUs (AMD EPYC).", "r²SCAN single point, 14 runs (spin-polarised): from 9 s (8 atoms, 72 k-points) to 45 s (16 atoms, 128 k-points, light settings) on 4 vCPUs (AMD EPYC), summing to 5.5 min.", "r²SCAN single point, 3 runs (spin-polarised): from 18 s (16 atoms, 128 k-points, light settings) to 25 s (32 atoms, 64 k-points, light settings) on 16 vCPUs (AMD EPYC), summing to 65 s.", "r²SCAN relaxation, 4 runs (spin-polarised): from 11 s (8 atoms, 360 k-points, 5 steps) to 22 s (16 atoms, 243 k-points, 5 steps) on 16 vCPUs (AMD EPYC), summing to 65 s.", "r²SCAN single point with band energies (8 atoms, 720 k-points, bands at 186 k-points, spin-polarised): 13 s on 16 vCPUs (AMD EPYC).", "r²SCAN single point with density of states (8 atoms, 245 k-points, 1,960-point k-mesh for the density of states, spin-polarised): 9 s on 16 vCPUs (AMD EPYC).", "r²SCAN+SOC single point with density of states (8 atoms, 245 k-points, 1,960-point k-mesh for the density of states): 29 s on 16 vCPUs (AMD EPYC).", "Together these used 71 vCPU-minutes."]}}